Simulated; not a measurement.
{"formula": "C17H14FIO2S", "space_group": "P-1", "property": "effective masses", "method": {"name": "r²SCAN+rVV10 without spin–orbit coupling or phonons, as the bare bands' conductivity masses, averaged over each edge's carriers at 300 K", "program": "The DFT code and BoltzTraP2 26.3.1"}, "notes": ["A carrier's mass is the harmonic mean over directions.", "The distance to the next band is the least at one k-point, among the states within 0.1 eV of the edge.", "A density-of-states mass gives the effective density of states at 300 K, and can lie under the conductivity mass where a band isn't parabolic.", "Values are capped at 50 mₑ. A heavier mass is only rough, and the interpolation's noise can make it far too light.", "Coordinates of k are in the reciprocal axes of the conventional cell.", "The remaining notes are on the crystal's structure and ground state.", "In a crystal of molecules, the gap in r²SCAN+rVV10 was typically 35 to 45% narrower than by G₀W₀ in our tests."], "values": {"electron_mass_mₑ": 17, "electron_masses_by_direction_mₑ": {"at 8° from a": 11, "at 20° from [1−10]": 16, "at 12° from the normal to the ab plane": 34}, "electron_density_of_states_mass_mₑ": 9.7, "effective_density_of_conduction_states_at_300_K_per_cm3": 7.6e+20, "conduction_bottom_at": "zone-boundary point k = (0.5, 0, 0)", "distance_to_the_next_conduction_band_eV": 0.01, "hole_mass_mₑ": 8.8, "hole_masses_by_direction_mₑ": {"at 6° from a": 3.5, "at 9° from c": 20, "normal to the ac plane": "over 50"}, "hole_density_of_states_mass_mₑ": 8.3, "effective_density_of_valence_states_at_300_K_per_cm3": 6e+20, "valence_top_at": "zone-boundary point k = (0.5, 0, −0.5)", "distance_to_the_next_valence_band_eV": 0.03}, "structure": {"cell": {"a": 7.256, "b": 10.214, "c": 10.844, "alpha": 75.82, "beta": 87.45, "gamma": 74.1}, "sites": [["C", "2i", 0.0134, 0.2166, 0.3177], ["C", "2i", 0.0105, 0.768, 0.1767], ["C", "2i", 0.0201, 0.6975, 0.5984], ["C", "2i", 0.0416, 0.0876, 0.7966], ["C", "2i", 0.0567, 0.7258, 0.8063], ["C", "2i", 0.127, 0.5587, 0.6319], ["C", "2i", 0.1637, 0.5853, 0.8446], ["C", "2i", 0.2009, 0.5034, 0.7548], ["C", "2i", 0.2357, 0.5215, 0.9739], ["C", "2i", 0.2588, 0.5702, 0.0786], ["C", "2i", 0.3381, 0.4491, 0.1804], ["C", "2i", 0.3595, 0.3344, 0.1273], ["C", "2i", 0.393, 0.425, 0.3077], ["C", "2i", 0.435, 0.1951, 0.1902], ["C", "2i", 0.445, 0.0799, 0.1258], ["C", "2i", 0.4681, 0.2862, 0.3729], ["C", "2i", 0.4911, 0.1733, 0.3166], ["H", "2i", 0.0252, 0.7906, 0.8741], ["H", "2i", 0.0425, 0.6839, 0.2636], ["H", "2i", 0.0827, 0.005, 0.884], ["H", "2i", 0.0788, 0.9275, 0.2498], ["H", "2i", 0.1002, 0.2478, 0.8789], ["H", "2i", 0.0977, 0.1085, 0.3487], ["H", "2i", 0.162, 0.0767, 0.7326], ["H", "2i", 0.1551, 0.4961, 0.5621], ["H", "2i", 0.2925, 0.3971, 0.7813], ["H", "2i", 0.3015, 0.0683, 0.1136], ["H", "2i", 0.381, 0.5106, 0.3525], ["H", "2i", 0.4499, 0.9332, 0.628], ["H", "2i", 0.4692, 0.021, 0.8193], ["H", "2i", 0.4972, 0.8965, 0.9693], ["O", "2i", 0.2938, 0.3779, 0.004], ["O", "2i", 0.382, 0.7536, 0.1633], ["S", "2i", 0.2249, 0.7468, 0.0818], ["I", "2i", 0.4529, 0.7547, 0.4338], ["F", "2i", 0.0539, 0.2487, 0.5208]], "relaxed_in": "r²SCAN+rVV10", "starting_structure": "a measured one from the Crystallography Open Database"}, "ground_state": {"method": "r²SCAN+rVV10", "program": "dft", "energy_above_hull_meV_per_atom": 224, "magnetic_order": "none"}, "notes_on_the_results": {"notes": ["The conduction band comes within 0.02 eV of its bottom at the zone-boundary point k = (0.5, 0, −0.5) too.", "Holes, whose edge lies at the zone-boundary point k = (0.5, 0, −0.5): 3.52 mₑ at 6° from a, 20.2 at 9° from c and 120 normal to the ac plane, with a harmonic mean of 8.77. Their density-of-states mass, with all bands and valleys, is 8.31 mₑ. At the edge's own wavevector, the next band lies 0.07 eV lower. Among the states within 0.1 eV of the edge, that vertical distance falls to about 0.03 eV.", "The remaining notes are on the crystal's structure and ground state.", "Its volume ends 5% smaller than in the measured structure from which it began. The calculation leaves out thermal and zero-point expansion."], "on_the_method": {"known_error": "We have no test on crystals of molecules or on bands as narrow as its electrons' and holes', whose masses depend strongly on the functional, and whose real carriers often hop as small polarons."}}, "run_times": {"this_property": ["r²SCAN+rVV10 single point with band energies, 6 runs (72 atoms, 18 k-points): from 7 s (bands at 2 k-points) to 2.0 min (bands at 320 k-points) on 16 vCPUs, summing to 7.0 min.", "BoltzTraP2, band interpolation and Boltzmann transport (72 atoms, 6 bands, 279 irreducible k-points): 3 s on 4 vCPUs (Intel Xeon).", "Together these used 1.9 vCPU-hours."]}}